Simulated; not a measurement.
{"formula": "YHgPb2", "space_group": "P4/mmm", "property": "optical response and colour of a metal", "method": {"name": "r²SCAN", "program": "dft", "known_error": "In our tests on 21 metals, its reflectance near 633 nm missed the measured one by 4 percentage points in the median, but by 19 to 28 in copper, TiN and AuAl₂, and in an earlier test by 38 in VN."}, "notes": ["The spectrum is that of independent particles, without local fields or spin–orbit coupling. The free electrons' damping isn't calculated, but taken as 0.1 eV. The transitions between bands are smeared by 0.1 eV, and their lifetimes, which would smooth peaks and dips, are left out.", "A reflectance is a flat surface's at normal incidence, and the colour is that of its mirror reflection in daylight. They and ε are means over polarisations. The film is free-standing and has that mean ε, and the sunlight is AM1.5G. The sphere is far smaller than the wavelength, and a value for a range is a mean over photon energy.", "The lowest plasmon is taken as the first energy at which ε₁ rises through zero with an ε₂ under 2, or under 5 if that zero is sharp. The strongest peak of energy loss can lie far higher. Over 8 eV ε₁ often grazes zero, so the plasmon can be many eV wide, and another zero could have counted. Its energy hasn't been tested against measurement."], "structure": {"cell": {"a": 4.827, "c": 4.575}, "sites": [["Y", "1a", 0, 0, 0], ["Hg", "1c", 0.5, 0.5, 0], ["Pb", "2e", 0, 0.5, 0.5]], "relaxed_in": "r²SCAN", "starting_structure": "a calculated one from the Alexandria database"}, "values": {"unscreened_plasma_energy_of_free_electrons_eV": 6.93, "least_unscreened_plasma_energy_over_polarisations_eV": 6.38, "polarisation_of_plasmon_and_onset": "across c", "lowest_plasmon_eV": 12.45, "interband_onset_eV": null, "reflectance_percent": {"450 nm": 64, "550 nm": 69, "633 nm": 70, "650 nm": 70}, "permittivity_at_633_nm": {"ε1": -14, "ε2": 20}, "interband_ε2": {"0.5 eV": 91, "0.75 eV": 40, "1 eV": 33, "1.25 eV": 25, "1.5 eV": 23, "2 eV": 19, "3 eV": 11, "5 eV": 5.8}, "plasmonic_quality_−ε1/ε2_at_633_nm": 0.71, "colour_CIELAB": {"L*": 86, "a*": 0, "b*": 4, "C*": 4}, "sunlight_absorbed_by_an_opaque_piece_percent": 26, "daylight_through_a_10_nm_film_percent": 22, "width_of_hyperbolic_range_eV": 0.0, "absorption_of_a_small_sphere_in_water_um2_per_um3": {"400 to 700 nm": 15, "700 to 1350 nm": 3.4}, "mean_interband_ε2_from_800_to_2500_nm": 37}, "ground_state": {"method": "r²SCAN", "program": "dft", "energy_above_hull_meV_per_atom": 5, "magnetic_order": "none"}, "notes_on_the_results": {"notes": ["The free electrons' plasma energy is 6.93 eV (7.2 across c and 6.4 along c). The plasmon is given for light polarised across c, where the crystal conducts best. With the transitions between bands, the lowest plasmon lies at 12.45 eV, where that polarisation's ε₁ rises through zero and ε₂, with the free electrons' part, is 0.61.", "For light polarised across c, the ε₂ of the transitions between bands is already over 1 at 0.3 eV, the lowest energy that is looked at, so no onset is given. A clear window, in which it stays under 1 just above the plasmon, is looked for only where the plasmon lies under 5 eV.", "At 633 nm, by axis, ε is −18 + 18i across c and −6.2 + 22i along c. Depending on the polarisation, it reflects 74% across c and 61% along c, a contrast of 13 points.", "The absorption of a small sphere of it in water has no strong, clear peak between 0.5 and 5 eV, but rises to 89 μm² per μm³ by 5 eV. The sphere's plasmon needs ε₁ near −3.5 and a small ε₂."]}, "run_times": {"this_property": ["r²SCAN single point with independent-particle optics (4 atoms, 588 k-points, 294-point k-mesh for the optics, 66 bands, k·p interpolation between the k-points): 58 s on 4 vCPUs (Intel Xeon)."]}}